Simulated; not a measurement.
{"formula": "La5PtZn2", "space_group": "Pbam", "property": "plasma frequency and Fermi velocity", "method": {"name": "r²SCAN", "program": "The DFT code and BoltzTraP2 26.3.1", "known_error": "In our tests on 28 metals, its plasma frequencies missed the measured ones by 13% in the median and were mostly too high, most of all in the magnets Fe and FeSn, at 1.7 and 2.6 times the measured."}, "notes": ["BoltzTraP2 interpolated the bands from 4000 irreducible k-points. The sums over the Fermi surface are at 300 K, without spin–orbit coupling. The plasma frequency is Drude's, unscreened. All electrons are taken to have one mean free path λ, which isn't calculated. Correlations that make electrons heavier are left out."], "structure": {"cell": {"a": 6.924, "b": 12.749, "c": 5.255}, "sites": [["La", "2a", 0, 0, 0], ["La", "4g", 0.155, 0.2941, 0], ["La", "4h", 0.1653, 0.6021, 0.5], ["Pt", "2c", 0, 0.5, 0], ["Zn", "4h", 0.1041, 0.851, 0.5]], "relaxed_in": "r²SCAN", "starting_structure": "a calculated one from the Alexandria database"}, "values": {"plasma_frequency_eV": 2.19, "rms_fermi_velocity_1e5_m_per_s": 2.44, "resistivity_times_mean_free_path_1e-16_ohm_m2": 26.4, "lowest_plasma_frequency_eV": 2.09, "highest_plasma_frequency_eV": 2.29, "resistivity_times_mean_free_path_along_best_axis_1e-16_ohm_m2": 23.9, "resistivity_times_mean_free_path_along_worst_axis_1e-16_ohm_m2": 30.6}, "ground_state": {"method": "r²SCAN", "program": "dft", "energy_above_hull_meV_per_atom": 58, "magnetic_order": "none"}, "notes_on_the_results": {"notes": ["The plasma frequency is 2.29 eV along a, 2.20 along c and 2.09 along b, with a root mean square of 2.19. On their own k-mesh, these sums have 0.90 states per eV and atom at the Fermi level.", "The resistivity times λ is 23.9 × 10⁻¹⁶ Ω m² along a, 25.6 along c and 30.6 along b, with a harmonic mean of 26.4."]}, "run_times": {"this_property": ["r²SCAN single point with band energies, 15 runs (16 atoms, 96 k-points): from 26 s (bands at 40 k-points) to 3.5 min (bands at 715 k-points) on 16 vCPUs, summing to 26 min.", "BoltzTraP2, band interpolation and Boltzmann transport, 5 runs (16 atoms): from 3 s (14 bands, 40 irreducible k-points) to 13 s (16 bands, 1,430 irreducible k-points) on 4 vCPUs (AMD EPYC), summing to 27 s.", "BoltzTraP2, band interpolation and Boltzmann transport (16 atoms, 16 bands, 4,000 irreducible k-points): 63 s on 32 vCPUs (Intel Xeon).", "Together these used 7.5 vCPU-hours."]}}